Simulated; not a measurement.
{"formula": "BaLaCuSe3", "space_group": "Cmcm", "property": "dielectric response", "method": {"name": "r²SCAN perturbation theory for the field, and r²SCAN+rVV10 finite displacements for the vibrations, at 0 K", "program": "dft", "known_error": "In our tests against measurements, in r²SCAN, electronic permittivities over 5, in transition metals' compounds, were typically 16% too high (12 crystals), and static ones under 20 in those compounds were 13% off (10, mostly measured at room temperature)."}, "notes": ["In our tests on crystals that have gaps under 1.5 eV and no Pb or Bi, the electronic permittivity was up to 40% off.", "Our six compounds of Cu had electronic permittivities 15 to 38% too high.", "The indices and the reflectance, at normal incidence, hold well below the gap and above the vibrations, and the polarisability is by Clausius and Mossotti's relation. A single permittivity is a mean over directions, and the single index and the reflectance follow from the mean electronic permittivity. The principal indices are listed lowest first, and the birefringence is their spread.", "Tensors have x along a and y in the plane of a and b, and a Born tensor is that of the atom at its site's listed position, with a row for each direction of the field. An element's sites are numbered in the structure's order.", "The listed frequencies are harmonic, at Γ and transverse, with each degenerate set given once. Stability away from Γ wasn't calculated.", "The remaining notes are on the crystal's structure and ground state.", "r²SCAN+rVV10 puts Cu's and Ag's filled d levels too high, so such a compound's gap is typically 0.6 to 1.1 eV too narrow, and can close."], "structure": {"cell": {"a": 4.277, "b": 13.887, "c": 11.127}, "sites": [["Ba", "4c", 0, 0.2545, 0.25], ["La", "4a", 0, 0, 0], ["Cu", "4c", 0, 0.5333, 0.25], ["Se", "4c", 0, 0.9312, 0.25], ["Se", "8f", 0, 0.3606, 0.5731]], "relaxed_in": "r²SCAN+rVV10", "starting_structure": "a calculated one from the Open Quantum Materials Database"}, "values": {"static_permittivity": 13.9, "electronic_permittivity": 6.59, "ionic_permittivity": 7.36, "refractive_index": 2.57, "principal_refractive_indices": [2.452, 2.616, 2.627], "birefringence": 0.176, "reflectance_below_the_gap": 0.193, "electronic_polarisability_Å3_per_formula_unit": 25.7, "static_permittivity_tensor": [[14.1, 0, 0], [0, 12.0, 0], [0, 0, 15.7]], "electronic_permittivity_tensor": [[6.9, 0, 0], [0, 6.01, 0], [0, 0, 6.85]], "born_charges_e": [{"site": "Ba", "mean": 2.88, "tensor": [[2.74, 0, 0], [0, 3.44, 0], [0, 0, 2.46]]}, {"site": "La", "mean": 3.86, "tensor": [[4.34, 0, 0], [0, 2.48, 0.35], [0, 0.6, 4.77]]}, {"site": "Cu", "mean": 0.49, "tensor": [[0.65, 0, 0], [0, 0.44, 0], [0, 0, 0.37]]}, {"site": "Se1", "mean": -2.43, "tensor": [[-2.18, 0, 0], [0, -1.96, 0], [0, 0, -3.15]]}, {"site": "Se2", "mean": -2.4, "tensor": [[-2.77, 0, 0], [0, -2.2, 0.29], [0, 0.51, -2.22]]}], "infrared_active_frequencies_cm-1": [45, 68, 83, 85, 86, 93, 106, 122, 127, 141, 148, 154, 172, 172, 186, 187], "permittivity_that_each_adds": [0.52, 0.01, 0.61, 1.04, 0.0, 0.0, 0.69, 0.03, 0.71, 1.68, 0.82, 0.23, 0.01, 0.39, 0.04, 0.57], "other_optical_frequencies_cm-1": [55, 55, 58, 62, 77, 88, 94, 125, 131, 136, 136, 146, 146, 157, 170, 174, 191], "highest_polar_longitudinal_frequency_cm-1": 222}, "ground_state": {"method": "r²SCAN+rVV10", "program": "dft", "energy_above_hull_meV_per_atom": 0, "magnetic_order": "none"}, "notes_on_the_results": {"notes": ["Of the 7.36 that the ions add to the mean permittivity, 1.68 comes from the vibration at 141 cm⁻¹ (kinetic energy 64% Se and 32% La), 1.04 from that at 85 cm⁻¹ (33% Se, 25% Cu, 24% La and 17% Ba) and 0.82 from that at 148 cm⁻¹ (47% Se, 32% La and 20% Cu). The lowest vibration that adds 0.1 or more is at 45 cm⁻¹ (33% La, 33% Se and 31% Ba), and adds 0.52. The polar vibrations' mean frequency, weighted by what each adds and taken over inverse squares, is 98 cm⁻¹.", "The lowest optical vibration's kinetic energy is 33% La, 33% Se and 31% Ba, and the highest one's 97% Se.", "The structure's symmetry forbids piezoelectricity."]}, "run_times": {"this_property": ["r²SCAN+rVV10 finite-difference Γ-point phonons with their ground state (12 atoms, 81 k-points): 2.9 min on 16 vCPUs (Intel Xeon).", "r²SCAN DFPT permittivity and Born charges with their ground state (12 atoms, 81 k-points, further k-points of its own for the field's response): 43 s on 16 vCPUs (AMD EPYC).", "Together these used 58 vCPU-minutes."]}}